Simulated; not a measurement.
{"formula": "CaC2O4", "space_group": "Pmna", "property": "orbital make-up of the electronic states", "method": {"name": "r²SCAN, with Löwdin's projections of the states", "program": "our DFT code", "known_error": "In our tests on 61 crystals, our DFT code and VASP agreed within 0.05 eV on a centre and 1 point on a share nine times in ten, but another choice of orbitals often changes a share by 10 to 60% of itself, and typically moves a centre by 0.1 eV, or by 0.3 for an early metal's d and 0.7 for a metal's p."}, "notes": ["Our DFT code projects the states on free atoms' orbitals, made orthogonal by Löwdin's method, and our own script averages over energy, so counts and shares are approximate.", "A shell's centre is the mean energy of the middle 80% of its filled states, over all its element's atoms, and its marks are the means around their 10% and 90% points. Its count includes its share of the bonds, so a formally empty shell has one too.", "Energies are from the valence-band top, and states are counted down to −12 eV. A shell may have gaps between its marks, so its centre is a mean and needn't be a level. Weight in a distant band can pull a mark far out, and the centre too.", "The shares of the highest filled and the lowest empty state are means over any states that are degenerate with them. Those within 0.3 eV can differ, since a flatter band nearby can outweigh that state.", "The rest of the states lies in shells that aren't named, such as most elements' outer s, or in no orbital, as between the atoms. Most metals' empty p shells aren't projected on, so their neighbours' counts and shares take in part of that weight.", "The empty d shell of Ca is projected on for the shares, and not for the counts.", "The d shell of Ca is wide enough to take in part of the neighbours' states, so its weight in the filled states can be too high.", "The remaining notes are on the crystal's structure and ground state.", "The gap in r²SCAN is typically 20 to 30% too narrow, by our tests."], "caution": "Some of these results are doubtful; see the notes after them.", "values": {"filled_shells": {"C 2p": {"electrons_per_atom": 1.8, "centre_eV": -6.27, "lower_mark_eV": -10.6, "upper_mark_eV": -2.8}, "O 2p": {"electrons_per_atom": 4.8, "centre_eV": -3.26, "lower_mark_eV": -6.9, "upper_mark_eV": -0.7}}, "shares_within_0.3_eV_of_the_valence_band_top_percent": {"O 2p": 83, "C 2p": 7, "Ca 3d": 2, "the rest": 7}, "shares_within_0.3_eV_of_the_conduction_band_bottom_percent": {"C 2p": 47, "O 2p": 44, "Ca 3d": 5, "the rest": 4}, "shares_of_the_highest_filled_state_percent": {"O 2p": 83, "C 2p": 8, "Ca 3d": 2, "the rest": 8}, "shares_of_the_lowest_empty_state_percent": {"C 2p": 47, "O 2p": 41, "Ca 3d": 7, "the rest": 4}}, "structure": {"cell": {"a": 7.375, "b": 6.198, "c": 9.56}, "sites": [["Ca", "4h", 0, 0.0911, 0.1797], ["C", "4e", 0.3943, 0, 0], ["C", "4h", 0, 0.4335, 0.9307], ["O", "4h", 0, 0.2311, 0.9459], ["O", "4h", 0, 0.4667, 0.182], ["O", "8i", 0.1815, 0.0502, 0.3872]], "relaxed_in": "r²SCAN", "starting_structure": "a calculated one from the Materials Project"}, "ground_state": {"method": "r²SCAN", "program": "our DFT code", "energy_above_hull_meV_per_atom": 70, "magnetic_order": "none"}, "notes_on_the_results": {"notes": ["What a shell has below the lowest energy that is counted, as in the 2s bands of N, O and F, is left out, so its count can be short. That limit may run through a band here, so the marks and centres of C 2p may depend on it.", "The remaining notes are on the crystal's structure and ground state.", "The crystal's relaxation began in space group P2/m with 28 atoms in the primitive cell, and ended within 0.03 Å of the higher symmetry of space group Pmna.", "Learned potentials relaxed some other structures of this formula and put them higher, and DFT didn't calculate them, so one may still be lower."]}, "run_times": {"this_property": ["Our DFT code, r²SCAN single point with density of states, 2 runs (28 atoms, 48 k-points, 432-point k-mesh for the density of states): 30 to 43 s each on 16 vCPUs.", "Of these, the runs added for the analysis of the shells used 8.0 vCPU-minutes.", "Of these, the runs added for the analysis of the band edges used 11 vCPU-minutes."]}}